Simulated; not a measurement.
{"formula": "Bi12SiO20", "space_group": "I23", "property": "the elastic constants, and the bulk, shear and Young's moduli", "method": {"name": "small strains, starting from the crystal as relaxed in LAK", "program": "VASP 6.6.1", "run_in": "LAK", "as_run": ["VASP strained the relaxed crystal, in LAK."], "in_general": "The cell is strained slightly along each independent direction, its atoms are relaxed, and the elastic constants are read from the stresses, in the ground state's own method and magnetic order. The moduli are Hill's means for a dense polycrystal at 0 K. They say how a perfect crystal gives at first, and nothing of when it yields or breaks. Our DFT code, VASP or ABINIT gives the forces and stresses, and our own scripts fit the constants to them. Outside our DFT code they also relax the atoms, and they correct VASP's stress for its cutoff."}, "notes": ["VASP strained the relaxed crystal, in LAK."], "values": {"bulk_modulus_in_GPa": 60, "shear_modulus_in_GPa": 28, "Young's_modulus_in_GPa": 73}, "structure": {"cell": {"a": 10.313}, "sites": [["Bi", "24f", 0.0168, 0.1771, 0.3168], ["Si", "2a", 0, 0, 0], ["O", "8c", 0.1959, 0.1959, 0.1959], ["O", "8c", 0.4076, 0.4076, 0.4076], ["O", "24f", 0.0154, 0.3663, 0.7491]], "relaxed_in": "LAK", "starting_structure": "a measured one from the Crystallography Open Database"}, "notes_on_the_results": {"notes": ["Elastic constants in GPa (atoms relaxed under strains of about 1%): C₁₁ = 120, C₁₂ = 29.3, C₄₄ = 20.5.", "A polycrystal, by Hill's mean: bulk modulus 59.5 GPa, shear modulus 28.4 GPa, Young's modulus 73.4 GPa, Poisson's ratio 0.29."]}, "run_times": {"this_calculation": ["The learned potential PET-OMat, finite-difference Hessian to precondition DFT's relaxation, 3 runs (33 atoms): 13 to 16 s each on 4 vCPUs (AMD EPYC), summing to 45 s.", "VASP, LAK relaxation in a fixed cell for the elastic constants, 3 runs (33 atoms, 32 k-points): from 9.7 min (2 steps) to 70 min (10 steps) on 16 vCPUs, summing to 2.2 h.", "Together these used 35 vCPU-hours."]}}